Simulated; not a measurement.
{"formula": "Ti2InC", "space_group": "R3m", "property": "relaxed structure and formation energy", "method": {"name": "r²SCAN", "program": "dft", "known_error": "On alloys and other crystals with few anions or none in our tests, it missed measured formation enthalpies by 0.05 eV per atom and volumes by 1.5% on average. Its competing phases and elements may have used any of our builds. Put on one zero, their energies agreed within 0.13 meV per atom in nine of ten, but about one magnetic run in fifty ended in another state."}, "notes": ["A learned potential took the relaxation's first steps, and DFT finished it. No distortion of lower symmetry was looked for, except any that an order of spins or orbitals brings, so the crystal may be unstable against one.", "The hull is built from a list of measured and predicted phases of these elements, in the same method. Most of those were relaxed by a learned potential and then loosely by DFT, which in a few left the potential's cell as it was.", "In our tests the cohesive energies of 22 transition metals missed by 0.4 eV per atom on average, and a compound carries its elements' errors in proportion.", "The states at the Fermi level are averaged over about 0.1 eV.", "A label such as Ti1 counts that element's sites, in the structure's order.", "The formation energy is relative to ω-Ti (lower in r²SCAN than its usual form), tetragonal In and graphite."], "values": {"formation_energy_eV_per_atom": -0.766, "energy_above_hull_meV_per_atom": 28, "cohesive_energy_eV_per_atom": 5.61, "band_gap_eV": 0.0, "states_at_fermi_level_per_eV_per_atom": 0.28, "unenhanced_sommerfeld_coefficient_mJ_per_K2_per_mol_of_atoms": 0.67, "density_g_per_cm3": 6.15, "volume_Å3_per_atom": 15.03, "magnetic_order": "none", "dimensions_of_bonding": 3, "is_polar": true, "nearest_neighbours_Å": {"Ti–C": 2.11, "Ti–In": 3.03}, "neighbours": {"Ti1": "3 C at 2.11 Å, 9 Ti (3 at 2.87 and 6 at 3.13 Å) and 3 In at 3.04 Å", "Ti2": "3 C at 2.13 Å, 9 Ti (3 at 2.87 and 6 at 3.13 Å) and 3 In at 3.03 Å", "In": "6 Ti (3 at 3.03 and 3 at 3.04 Å) and 6 In at 3.13 Å", "C": "6 Ti (3 at 2.11 and 3 at 2.13 Å) [CTi₆ octahedron, angles 85 to 96°]"}, "lowest_mixture_of_other_formulas": [{"formula": "Ti5In2C3", "space_group": "R-3m", "share_of_atoms": 0.833, "formation_energy_eV_per_atom": -0.849, "structure_is_by_analogy": true}, {"formula": "TiIn", "space_group": "P4/mmm", "share_of_atoms": 0.167, "formation_energy_eV_per_atom": -0.263, "structure_is_from": "the Materials Project"}], "energy_above_that_mixture_meV_per_atom": -14}, "measured": ["Measured on Ti2InC (P63/mmc): band gap 0 eV (a metal, no gap).", "Measured on Ti2InC (P63/mmc): density 6.2 g/cm³ (theoretical density from lattice parameters)."], "structure": {"cell": {"a": 3.126, "c": 21.318}, "sites": [["Ti", "3a", 0, 0, 0], ["Ti", "3a", 0, 0, 0.2289], ["In", "3a", 0, 0, 0.4479], ["C", "3a", 0, 0, 0.6155]], "relaxed_in": "r²SCAN", "before_relaxation": {"source": "a calculated one from the Alexandria database", "space_group": "R3m", "cell": {"a": 3.14, "c": 21.442}, "sites": [["Ti", "3a", 0, 0, 0], ["Ti", "3a", 0, 0, 0.2295], ["In", "3a", 0, 0, 0.4481], ["C", "3a", 0, 0, 0.6157]]}}, "notes_on_the_results": {"notes": ["Through its 3 C, each Ti shares edges with 3 Ti, and corners with 9 Ti (Ti–C–Ti 94 to 179°). That count leaves out In.", "The crystal lies 28 meV per atom above another structure of this formula, one from the Materials Project in space group P6_3/mmc. That structure has a formation energy of −0.794 eV per atom and 15.0 Å³ per atom, and is listed with 8 atoms in its primitive cell. On its own mesh of k-points, that structure's gap is zero in r²SCAN. The Materials Project or the COD lists a sample in that space group.", "No lower state came from starting with parallel spins."]}, "run_times": {"relaxation_and_ground_state": ["The learned potential PET-MAD, first guess at the structure, which DFT may not use (4 atoms): 14 s on 4 vCPUs (AMD EPYC).", "r²SCAN single point, 4 runs (4 atoms): from 6 s (200 k-points, spin-polarised) to 24 s (675 k-points, spin-polarised, light settings) on 4 vCPUs, summing to 46 s.", "r²SCAN relaxation (4 atoms, 722 k-points, 5 steps): 10 s on 4 vCPUs (AMD EPYC).", "r²SCAN relaxation (4 atoms, 4,624 k-points, 5 steps): 10 s on 16 vCPUs (AMD EPYC).", "r²SCAN single point with band energies (4 atoms, 784 k-points, bands at 391 k-points): 22 s on 4 vCPUs (Intel Xeon).", "Together these used 8.8 vCPU-minutes."]}}